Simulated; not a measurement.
{"formula": "C9H5CrNO4", "space_group": "P2_1/c", "property": "point defect", "of": {"defect": "Cl on O's site", "site": ["O", "4e", 0.4533, 0.6182, 0.0543]}, "method": {"name": "HSE06 supercell at one k-point, with the atoms held where r²SCAN+rVV10 left them after a search in PBEsol, and corrected for its size", "program": "VASP 6.6.1, with our DFT code for the band gap and the permittivities, and pydefect 0.10.1 for the correction"}, "notes": ["Charges from +1 to −1 were calculated, in a supercell of 160 atoms whose images lie 11.8 Å apart. There, at one mean-value k-point, away from Γ, VASP relaxed twelve defect structures with PBEsol, and then, with r²SCAN+rVV10, the best at each charge that the defect held. A relaxation stops, often at its first step in the second functional, once it is predicted to gain under 4 meV more in the first or 8 meV in the second, and that gain is counted. One that runs out of steps may have up to 50 meV left. The size correction (after Kumagai and Oba) uses a static permittivity of 3.4 to 5.1 by axis. Of three sites it is on the one that is lowest at a charge of +1, by 0.74 and 1.19 eV in PBEsol. Its other charges were started only there, and on another site its levels may differ. Of the four sites that O has, only three were calculated.", "Only the nearest neighbours are listed, so longer bonds may be left out.", "In such a compound of Cr, HSE06's gap may be too wide as well as too narrow, and the levels' depths err with it."], "caution": "Some of these results are doubtful; see the notes after them.", "values": {"host_band_gap_eV": 2.69, "stable_charges": [1, 0, -1], "transition_levels": [{"charges": "+1/0", "above_valence_band_eV": 0.88, "below_conduction_band_eV": 1.81}, {"charges": "0/-1", "above_valence_band_eV": 2.51, "below_conduction_band_eV": 0.18}]}, "structure": {"cell": {"a": 8.034, "b": 8.649, "c": 12.199, "beta": 91.98}, "sites": [["N", "4e", 0.229, 0.0442, 0.4038], ["H", "4e", 0.0557, 0.6007, 0.828], ["H", "4e", 0.1303, 0.6673, 0.5582], ["H", "4e", 0.1807, 0.5813, 0.1518], ["H", "4e", 0.1619, 0.1018, 1.0066], ["H", "4e", 0.4654, 0.1627, 0.9863], ["Cr", "4e", 0.4415, 0.5935, 0.8856], ["C", "4e", 0.0283, 0.7469, 0.5693], ["C", "4e", 0.0574, 0.6123, 0.1215], ["C", "4e", 0.074, 0.0108, 0.367], ["C", "4e", 0.1318, 0.2107, 0.9672], ["C", "4e", 0.2584, 0.1826, 0.4509], ["C", "4e", 0.3331, 0.7257, 0.3613], ["C", "4e", 0.3653, 0.1656, 0.6706], ["C", "4e", 0.3974, 0.5524, 0.7389], ["C", "4e", 0.4325, 0.2154, 0.48], ["O", "4e", 0.2458, 0.211, 0.7103], ["O", "4e", 0.2647, 0.6081, 0.3498], ["O", "4e", 0.3665, 0.5343, 0.6466], ["O", "4e", 0.4533, 0.6182, 0.0543]], "relaxed_in": "r²SCAN+rVV10", "starting_structure": "a measured one from the Crystallography Open Database"}, "ground_state": {"method": "r²SCAN+rVV10", "program": "our DFT code", "energy_above_hull_meV_per_atom": 393, "magnetic_order": "none"}, "notes_on_the_results": {"notes": ["VASP then ran HSE06 on three of the defect's structures and on the perfect cell, with the atoms held. Those are the states that were stable in r²SCAN or might become so, and the hybrid hasn't tested any other charge. The valence-band top is the perfect cell's highest level, moved by r²SCAN's step from its k-point to the true top, and the gap of 2.7 eV is HSE06's by our DFT code.", "As the Fermi level rises through the gap, the defect's charge goes from +1 to 0, then −1. (+1/0) lies 0.88 eV above the valence-band top and 1.81 eV below the conduction-band bottom. (0/−1) lies 2.51 eV above the valence-band top and 0.18 eV below the conduction-band bottom.", "Counting from the valence-band top, the study from r²SCAN+rVV10's energies, in the same gap, has (+1/0) at 0.77 eV; (0/−1) at 2.15 eV.", "At a charge of +1, it has 1 C at 1.78 Å, where O had 1 C at 1.32 Å, and lies 0.5 Å off the site. At a charge of 0, with one unpaired electron and 69% of the atoms' spin on one Cr, it has 1 C at 1.80 Å, where O had 1 C at 1.32 Å, and lies 0.7 Å off the site. At a charge of −1, it has 1 C at 1.81 Å, where O had 1 C at 1.32 Å, and lies 0.8 Å off the site.", "At a charge of −1, HSE06 leaves a force of 1.2 eV/Å, net of any in the perfect cell, on an atom, so that state might gain up to some tenths of an eV by relaxing.", "The remaining notes are on the crystal's structure and ground state.", "Its volume ends 8% smaller than in the measured structure from which it began. The calculation leaves out thermal and zero-point expansion.", "In our tests on crystals of molecules, so narrow a gap in r²SCAN+rVV10 was typically 25 to 40% narrower than HSE06's."], "on_the_method": {"known_error": "Twenty donors' levels were 0.13 eV from measured ones on average, but the eight deeper than 0.1 eV were 0.3 off and the worst 1.2."}}, "run_times": {"this_property": ["Our DFT code, r²SCAN single point, 2 runs (80 atoms): 8 s (12 k-points) and 38 s (60 k-points) on 16 vCPUs.", "Our DFT code, r²SCAN single point with band energies, 3 runs (80 atoms): from 21 s (12 k-points, bands at 29 k-points) to 40 s (12 k-points, bands at 81 k-points) on 16 vCPUs, summing to 89 s.", "Our DFT code, HSE06 single point with band energies (80 atoms, 12 k-points, bands at 1 k-point): 5.1 min on 32 vCPUs (Intel Xeon).", "Our DFT code, r²SCAN DFPT Γ-point phonons, permittivity and Born charges with their ground state (80 atoms, 24 k-points, further k-points of its own for the field's response): 14 min on 16 vCPUs (Intel Xeon).", "pydefect, finite-size charge corrections, 13 runs: 2 to 5 s each on 4 vCPUs, summing to 41 s.", "Its runs, timed or not, include those on the perfect crystal, and the semilocal search for the defect's structures."]}}